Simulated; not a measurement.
{"formula": "N2TeSe2", "space_group": "C2/m", "property": "orbital make-up of the electronic states", "method": {"name": "r²SCAN+rVV10, with Löwdin's projections of the states", "program": "our DFT code", "known_error": "In our tests on 61 crystals, our DFT code and VASP agreed within 0.05 eV on a centre and 1 point on a share nine times in ten, but another choice of orbitals often changes a share by 10 to 60% of itself, and typically moves a centre by 0.1 eV, or by 0.3 for an early metal's d and 0.7 for a metal's p."}, "notes": ["Our DFT code projects the states on free atoms' orbitals, made orthogonal by Löwdin's method, and our own script averages over energy, so counts and shares are approximate.", "A shell's centre is the mean energy of the middle 80% of its filled states, over all its element's atoms, and its marks are the means around their 10% and 90% points. Its count includes its share of the bonds, so a formally empty shell has one too.", "What a shell has below the lowest energy that is counted, as in the 2s bands of N, O and F, is left out, so its count can be short.", "Energies are from the valence-band top, and states are counted down to −12 eV, or −17 for Te 5s. A shell may have gaps between its marks, so its centre is a mean and needn't be a level. Weight in a distant band can pull a mark far out, and the centre too.", "The shares of the highest filled and the lowest empty state are means over any states that are degenerate with them. Those within 0.3 eV can differ, since a flatter band nearby can outweigh that state.", "The rest of the states lies in shells that aren't named, such as most elements' outer s, or in no orbital, as between the atoms.", "These states are calculated without spin–orbit coupling, which would split Se 4p and Te 5p.", "The remaining notes are on the crystal's structure and ground state.", "Without spin–orbit coupling, a narrow gap in r²SCAN+rVV10 of a compound of Sb, Te, Hg or Tl can be too wide as well as too narrow.", "With spin–orbit coupling a gap in r²SCAN+rVV10 is usually too narrow, so it needn't be nearer the real one than the gap without."], "caution": "The crystal's structure or ground state is in some doubt; see the notes after the results.", "values": {"filled_shells": {"N 2p": {"electrons_per_atom": 3.0, "centre_eV": -6.28, "lower_mark_eV": -8.1, "upper_mark_eV": -5.0}, "Te 5s": {"electrons_per_atom": 2.0, "centre_eV": -11.29, "lower_mark_eV": -14.8, "upper_mark_eV": -2.7}, "Te 5p": {"electrons_per_atom": 2.8, "centre_eV": -4.33, "lower_mark_eV": -5.6, "upper_mark_eV": -3.0}, "Se 4p": {"electrons_per_atom": 4.3, "centre_eV": -2.26, "lower_mark_eV": -5.1, "upper_mark_eV": -0.5}}, "shares_within_0.3_eV_of_the_valence_band_top_percent": {"Se 4p": 84, "Te 5s": 13, "Te 5p": 1, "the rest": 2}, "shares_within_0.3_eV_of_the_conduction_band_bottom_percent": {"Te 5p": 50, "Se 4p": 36, "N 2p": 1, "the rest": 13}, "shares_of_the_highest_filled_state_percent": {"Se 4p": 85, "Te 5s": 13, "the rest": 2}, "shares_of_the_lowest_empty_state_percent": {"Te 5p": 53, "Se 4p": 31, "N 2p": 1, "the rest": 15}}, "structure": {"cell": {"a": 6.804, "b": 3.933, "c": 10.705, "beta": 115.6}, "sites": [["N", "4i", 0.4481, 0.5, 0.5273], ["Te", "2a", 0, 0, 0], ["Se", "4i", 0.4502, 0, 0.1717]], "relaxed_in": "r²SCAN+rVV10", "starting_structure": "a calculated one from the Alexandria database"}, "ground_state": {"method": "r²SCAN+rVV10", "program": "our DFT code", "energy_above_hull_meV_per_atom": 33, "magnetic_order": "none"}, "notes_on_the_results": {"notes": ["The remaining notes are on the crystal's structure and ground state.", "The crystal's relaxation moved far from the starting structure."]}, "run_times": {"this_property": ["Our DFT code, r²SCAN+rVV10 single point with density of states (5 atoms, 243 k-points, 1,536-point k-mesh for the density of states): 12 s on 16 vCPUs (AMD EPYC)."]}}